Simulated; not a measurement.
{"formula": "K7CaLu2B15O30", "space_group": "R32", "property": "elastic stiffness", "method": {"name": "r²SCAN, from the stresses under strains of about 1% with the atoms relaxed, at 0 K", "program": "dft", "known_error": "In our tests of r²SCAN on semiconductors and insulators without moments, the bulk modulus was typically 6% from the measured one (167 crystals), and the shear modulus 4%, mostly too high (57)."}, "notes": ["The constants are the independent ones, in Voigt's notation, with x along a and y in the plane of a and b.", "The first three moduli are a polycrystal's, as Hill's means of Reuss's and Voigt's bounds, and they give the sound speeds and the Debye temperature. The hydrostatic bulk modulus is a single crystal's, in the limit of zero pressure. The minimum conductivity is Cahill's estimate of what vibrations alone would carry in the same solid fully disordered, at high temperature, and isn't the crystal's.", "An elastically stable crystal can still have unstable vibrations.", "The remaining notes are on the crystal's structure and ground state.", "The gap in r²SCAN is typically 20 to 30% too narrow, by our tests."], "caution": "Some of these results are doubtful; see the notes after them.", "structure": {"cell": {"a": 13.16, "c": 14.889}, "sites": [["K", "3a", 0, 0, 0], ["K", "9d", 0.4896, 0, 0], ["K", "9e", 0.4627, 0, 0.5], ["Ca", "3b", 0, 0, 0.5], ["Lu", "6c", 0, 0, 0.2796], ["B", "9d", 0.7493, 0, 0], ["B", "18f", 0.0806, 0.5541, 0.2754], ["B", "18f", 0.0958, 0.8699, 0.1384], ["O", "18f", 0.0026, 0.8164, 0.08], ["O", "18f", 0.0074, 0.484, 0.2055], ["O", "18f", 0.0343, 0.5964, 0.3386], ["O", "18f", 0.0522, 0.142, 0.6139], ["O", "18f", 0.0582, 0.1602, 0.2041]], "relaxed_in": "r²SCAN", "starting_structure": "a measured one from the Crystallography Open Database"}, "values": {"bulk_modulus_GPa": 46.5, "shear_modulus_GPa": 21.5, "young_modulus_GPa": 55.8, "poisson_ratio": 0.3, "elastically_stable": true, "elastic_constants_GPa": {"C11": 72.3, "C12": 26.4, "C13": 36.0, "C33": 80.0, "C44": 37.4, "C14": 20.7}, "density_g_per_cm3": 2.91, "hydrostatic_bulk_modulus_GPa": 46.3, "bulk_modulus_bounds_GPa": [46.3, 46.8], "shear_modulus_bounds_GPa": [15.0, 28.0], "universal_anisotropy_index": 4.4, "bulk_over_shear_modulus": 2.17, "young_moduli_along_x_y_z_GPa": [34.1, 34.1, 53.7], "linear_compressibilities_along_x_y_z_per_TPa": [8.3, 8.3, 5.03], "longitudinal_sound_speed_km_per_s": 5.08, "transverse_sound_speed_km_per_s": 2.71, "mean_sound_speed_km_per_s": 3.03, "debye_temperature_K": 379, "minimum_lattice_thermal_conductivity_W_per_m_K": 1.0}, "ground_state": {"method": "r²SCAN", "program": "dft", "energy_above_hull_meV_per_atom": 0, "magnetic_order": "none"}, "notes_on_the_results": {"notes": ["The crystal is so anisotropic that its polycrystal's shear modulus, and what follows from that, is only a rough guide."]}, "run_times": {"this_property": ["r²SCAN relaxation in a fixed cell for the elastic constants, 5 runs (55 atoms, 32 k-points): from 16 s (2 steps) to 1.9 min (6 steps) on 16 vCPUs, summing to 4.6 min."]}}